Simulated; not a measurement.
{"formula": "K4OsO4", "space_group": "I4/m", "property": "electric field gradients and quadrupole couplings", "method": {"name": "r²SCAN", "program": "dft", "known_error": "These runs use the DFT code's usual PAW data, as the ground state did."}, "notes": ["The gradients are for atoms at rest. Vzz is the tensor's principal value of largest size. A coupling is the size of eQVzz/h, for the isotope's tabulated quadrupole moment Q (Stone, IAEA, INDC(NDS)-0833, 2021).", "Spin–orbit coupling is left out, which can move the gradients at and beside Os. In our tests it moved some heavy elements' by next to nothing, and Bi's in Bi₂Se₃ by over half.", "We haven't compared a gradient at Os with measurement, so the known error doesn't cover it.", "The gradients are those of the magnetic state, whose order, uneven filling of the orbitals or slight distortion can give a site a gradient or an asymmetry that the structure's symmetry forbids. Where it makes a site's atoms differ, the largest is given. An NQR line leaves out the hyperfine field of that order, which would split it.", "The gradient at Os depends on how its open d shell is filled, which spin–orbit coupling, left out here, can change. In our tests on four salts of Fe with nearly degenerate d orbitals, the splittings were mostly 1.6 to 3 times too large.", "The remaining notes are on the crystal's structure and ground state.", "With spin–orbit coupling a gap in r²SCAN is usually too narrow, so it needn't be nearer the real one than the gap without.", "The magnetic orders were compared without spin–orbit coupling, which is strong on Os, and can change which is lowest.", "r²SCAN can choose the wrong magnetic order, or give one to a crystal that really has none."], "caution": "Some of these results are doubtful; see the notes after them.", "values": {"sites": {"K": {"Vzz_1e21_V_per_m2": 2.62, "asymmetry": 0.15, "isotope": "39K", "quadrupole_coupling_size_MHz": 3.82, "highest_NQR_line_MHz": 1.91}, "Os": {"Vzz_1e21_V_per_m2": 30.6, "asymmetry": 0.0, "Vzz_axis": "along c", "isotope": "189Os", "quadrupole_coupling_size_MHz": 637, "highest_NQR_line_MHz": 318}, "O": {"Vzz_1e21_V_per_m2": -2.25, "asymmetry": 0.88, "isotope": "17O", "quadrupole_coupling_size_MHz": 1.39, "highest_NQR_line_MHz": 0.375}}}, "structure": {"cell": {"a": 7.76, "c": 5.413}, "sites": [["K", "8h", 0.2062, 0.4105, 0], ["Os", "2a", 0, 0, 0], ["O", "8h", 0.0745, 0.767, 0]], "relaxed_in": "r²SCAN", "starting_structure": "a guess, made by putting other elements into another crystal's structure, and relaxing or resizing it with learned potentials"}, "ground_state": {"method": "r²SCAN", "program": "dft", "energy_above_hull_meV_per_atom": 0, "magnetic_order": "antiferromagnetic"}, "notes_on_the_results": {"notes": ["By Löwdin's projections in the DFT code, Os's d orbitals hold 6.07 electrons, and dxy + dx²−y² − (dxz + dyz)/2 − dz² is −1.18, with z along the axis of Vzz. These counts move charge from anions to cations, so they compare only between sites with like neighbours, and to about 0.03 electron. A positive imbalance makes Vzz more positive, but uneven p orbitals, which aren't counted, often outweigh it.", "Where the asymmetry is near 1, Vzz's sign and axis say little.", "The remaining notes are on the crystal's structure and ground state.", "Without a U, the gap in r²SCAN of a compound with moments on an open d shell can be several times too narrow."]}, "run_times": {"this_property": ["r²SCAN single point with electric field gradients (18 atoms, 128 k-points, spin-polarised): 21 s on 16 vCPUs (Intel Xeon).", "r²SCAN single point (18 atoms, 128 k-points, spin-polarised): 52 s on 16 vCPUs (Intel Xeon).", "Together these used 19 vCPU-minutes."]}}